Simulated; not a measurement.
{"title": "S in place of N, by its depth in AlN(11-20)", "sort": "surface segregation", "process": "epitaxy on AlN from the vapour, or its doping, pretreatment or contamination", "equation": "S (deep) + N (shallow) → S (shallow) + N (deep)", "surface": "AlN(11-20): the unreconstructed a-plane. It is clean.", "series": [{"series": "surface segregation, as the dopant changes (its sublattice: anion sites; crystal: AlN; face: (11-20); cover: none)", "what_changes": "the dopant", "here": "S"}, {"series": "surface segregation, as the crystal changes (dopant: S; its sublattice: anion sites; face: (11-20); cover: none)", "what_changes": "the crystal", "here": "AlN"}, {"series": "surface segregation, as the face changes (dopant: S; its sublattice: anion sites; crystal: AlN; cover: none)", "what_changes": "the face", "here": "(11-20)"}], "method": {"slab": "The slab has 8 atomic layers, and was built at the bulk's r²SCAN+rVV10 lattice constants. Its lowest layer is held, as is the underside's ending of H. The top's reconstruction and cover were chosen, and weren't tested against others. The dopant was relaxed from the lattice's sites, and from those with four neighbours in the lattice also with one bond stretched. No other form, such as an interstitial, was searched for. For this record DFT relaxed all but the 32 held atoms of the slab's 144 (Al₆₄N₆₃H₁₆S), in a periodic cell of 10.75 by 9.95 Å at 90° (1.07 nm²) that is 25 Å high. Any DFT that went into making the slab beforehand, as for its lattice constants, was done in our DFT code, another plane-wave PAW code.", "dft": "Plane-wave PAW DFT in VASP 6.6.1, with a cutoff of 500 eV, a 2×2 mesh of k-points shifted from Γ by 0.5 and 0.5 of a step, Gaussian smearing of 0.02 eV and a dipole correction. The PAW datasets are VASP's Al, H_GW, N_GW_new and S_h, whose projectors are applied in real space on slabs. Structures were converged on r²SCAN+rVV10's own forces, to 0.03 eV/Å unless a doubt says otherwise, by our optimiser, in which a learned potential only chooses the next point. Each energy is then a single point from a fresh start, with its total moment held at a whole number. Where a closed shell on a slab had orbitals that polarise easily, or a narrow gap, a start with opposed moments was tried too, and a triplet if that won, if the gap was narrow or, in r²SCAN+rVV10, if one atom had filled and empty levels close together. A molecule with a small gap was tried at other total moments. Other methods began from r²SCAN+rVV10's moments, and on a slab kept an open shell's total. The lowest state is given, and that search can miss a lower one. The values in HSE06-D3(BJ), rev-vdW-DF2 and RPBE are such single points on r²SCAN+rVV10's structures, and not those methods' own minima or saddles. RPBE has no dispersion term, so can put a state that dispersion binds, as it does a large adsorbed molecule, far too high. Short launches in RPBE start each run, seed its spins, and print the charges of r²SCAN+rVV10's orbitals, which they then hold still. Their energies and forces, of which VASP can warn, aren't used.", "search": "Each slab was relaxed by DFT from the built lattice, with no search for rebuilt forms, so a lower form may exist."}, "known_errors": ["This sort of step missed our check against measurements. Against 6 measured segregation enthalpies on Si(001) and Ge(001), r²SCAN+rVV10 was off by 0.29 eV on average (53% of their mean size), and too low in 4. On the same structures the error was 0.30 eV (53%) in HSE06-D3(BJ), 0.26 eV (47%) in rev-vdW-DF2, 0.28 eV (51%) in RPBE. Of 9 differences over 0.3 eV between those cases, r²SCAN+rVV10 had the right sign in 8, and was off by 0.39 eV (72%) on average. The references are all one laboratory's, from growth that may not have reached equilibrium, and no compound was checked. These checks, and any counts of repeated searches, are from calculations in our DFT code, another code. On our DFT code's structures for 81 cases, VASP's barriers and energies differed from that code's by a mean 0.016 eV in r²SCAN+rVV10 (1.4% of their mean size), by 0.009 eV or less in HSE06-D3(BJ) and RPBE (under 1%), and by 0.031 eV in rev-vdW-DF2 (3%). In the 38 quickest of 64 cases that were repeated whole, r²SCAN+rVV10's values differed by a median 0.013 eV (1%). But three of those searches ended with another path or site, and had values up to fourfold, or 1.5 eV, apart.", "In our DFT code, a finer k-mesh moved barriers and reaction energies by under 0.01 eV on average (under 1%), and by 0.17 eV at most.", "Segregation energies can depend more on the k-mesh than that average, where the dopant gives a carrier. A dopant can also give its carrier to the surface's own states, and its energy then needn't have levelled off by the deep reference's layer. Those tests were in our DFT code.", "Energies are electronic ones, extrapolated to no smearing, with no zero-point, thermal or entropy terms and no spin–orbit coupling. They hold for this slab and coverage, and the slab's size wasn't varied for this case."], "doubts": ["Some of these results are doubtful; see the notes after them."], "values": [{"quantity": "segregation energy to the top atomic layer", "definition": "The neutral slab's energy with the S atom there, less that with it in the fifth atomic layer, so it's negative where the shallower site is favoured. There is one S atom to 107 Å² of the face, so neither state is the dilute bulk's.", "eV": {"r²SCAN+rVV10": -3.11, "HSE06-D3(BJ)": -3.03, "rev-vdW-DF2": -2.97, "RPBE": -3.05}, "agreement": "The slab's 3 methods with dispersion agree on the sign, and span 0.14 eV, or 5% of r²SCAN+rVV10's value. RPBE, without dispersion, has the same sign as r²SCAN+rVV10."}, {"quantity": "segregation energy to the second atomic layer", "definition": "As for the value before, at this site.", "eV": {"r²SCAN+rVV10": -1.38, "HSE06-D3(BJ)": -1.37, "rev-vdW-DF2": -1.28, "RPBE": -1.32}, "agreement": "The slab's 3 methods with dispersion agree on the sign, and span 0.10 eV, or 7% of r²SCAN+rVV10's value. RPBE, without dispersion, has the same sign as r²SCAN+rVV10."}, {"quantity": "segregation energy to the third atomic layer", "definition": "As for the value before, at this site.", "eV": {"r²SCAN+rVV10": -0.74, "HSE06-D3(BJ)": -0.74, "rev-vdW-DF2": -0.67, "RPBE": -0.69}, "agreement": "The slab's 3 methods with dispersion agree on the sign, and span 0.07 eV, or 9% of r²SCAN+rVV10's value. RPBE, without dispersion, has the same sign as r²SCAN+rVV10."}, {"quantity": "segregation energy to the fourth atomic layer", "definition": "As for the value before, at this site.", "eV": {"r²SCAN+rVV10": -0.31, "HSE06-D3(BJ)": -0.32, "rev-vdW-DF2": -0.26, "RPBE": -0.25}, "agreement": "The slab's 3 methods with dispersion agree on the sign, and span 0.06 eV, or 19% of r²SCAN+rVV10's value. RPBE, without dispersion, has the same sign as r²SCAN+rVV10."}], "notes": ["HSE06-D3(BJ)'s exact exchange is on VASP's coarser grid (PRECFOCK = Fast). "], "states": {"about": "All of these are r²SCAN+rVV10's, unless a key names another method. An atom's number is its place in the cell, and a bonded neighbour is any atom within about 1.3 times the sum of the covalent radii, which at a saddle can be a mere contact. An atom's moment is that within its Voronoi cell. A slab's gap and edges are those of the whole thin slab at its k-points, surface states and underside included, so they aren't the material's own. Those points omit Γ, so they can overstate even the slab's gap, and serve only to compare states. The dipole is the whole cell's, and is positive where its positive end is on top. Bader's charges are from VASP's smooth valence density, in basins that critic2 found, and in tests lay up to 0.23 e from those of our DFT code (about 6% of Si's, and 10% of H's). ", "each": [{"state": "S in the top atomic layer", "formula": "Al₆₄N₆₃H₁₆S", "forms_relaxed_by_dft": 1, "bonded_neighbours_Å": {"S7": "Al10 2.21, Al25 2.33, Al5 2.43"}, "bader_charges_e": {"S7": -1.62}, "moments_muB": {"cell": 1.0, "Al5": 0.67}, "gap_eV": {"r²SCAN+rVV10": 1.07, "HSE06-D3(BJ)": 1.5}, "band_edges_from_the_vacuum_eV": {"r²SCAN+rVV10": {"highest_filled": -3.56, "lowest_empty": -2.49}, "HSE06-D3(BJ)": {"highest_filled": -3.74, "lowest_empty": -2.24}}, "dipole_e_Å": 0.57, "positions_Å": "Al5 4.43 2.09 18.38; S7 4.27 4.48 18.72; Al10 6.26 5.13 18.04; Al25 3.51 5.01 16.59"}, {"state": "S in the second atomic layer", "formula": "Al₆₄N₆₃H₁₆S", "forms_relaxed_by_dft": 2, "bonded_neighbours_Å": {"S24": "Al26 2.20, Al42 2.24, Al22 2.25, Al10 2.41"}, "bader_charges_e": {"S24": -1.7}, "moments_muB": {"cell": 1.0, "Al10": 0.75}, "gap_eV": {"r²SCAN+rVV10": 1.6, "HSE06-D3(BJ)": 2.05}, "band_edges_from_the_vacuum_eV": {"r²SCAN+rVV10": {"highest_filled": -4.04, "lowest_empty": -2.44}, "HSE06-D3(BJ)": {"highest_filled": -4.28, "lowest_empty": -2.23}}, "dipole_e_Å": 0.46, "positions_Å": "Al10 5.94 5.22 18.81; Al22 7.17 2.15 16.71; S24 7.10 4.39 16.87; Al26 9.19 5.04 16.69; Al42 6.18 5.06 14.93"}, {"state": "S in the third atomic layer", "formula": "Al₆₄N₆₃H₁₆S", "forms_relaxed_by_dft": 2, "bonded_neighbours_Å": {"S39": "Al57 2.20, Al42 2.21, Al37 2.27, Al25 2.33"}, "bader_charges_e": {"S39": -1.69}, "moments_muB": {"cell": 1.0, "Al13": 0.6}, "gap_eV": {"r²SCAN+rVV10": 0.9, "HSE06-D3(BJ)": 1.26}, "band_edges_from_the_vacuum_eV": {"r²SCAN+rVV10": {"highest_filled": -3.39, "lowest_empty": -2.49}, "HSE06-D3(BJ)": {"highest_filled": -3.52, "lowest_empty": -2.25}}, "dipole_e_Å": 0.29, "positions_Å": "Al25 3.42 5.13 17.12; Al37 4.48 2.10 15.08; S39 4.42 4.36 15.16; Al42 6.51 5.08 15.07; Al57 3.46 5.08 13.32"}, {"state": "S in the fourth atomic layer", "formula": "Al₆₄N₆₃H₁₆S", "forms_relaxed_by_dft": 2, "bonded_neighbours_Å": {"S56": "Al74 2.20, Al58 2.20, Al54 2.25, Al42 2.26"}, "bader_charges_e": {"S56": -1.69}, "moments_muB": {"cell": 1.0, "Al10": 0.68}, "gap_eV": {"r²SCAN+rVV10": 0.83, "HSE06-D3(BJ)": 1.23}, "band_edges_from_the_vacuum_eV": {"r²SCAN+rVV10": {"highest_filled": -3.35, "lowest_empty": -2.51}, "HSE06-D3(BJ)": {"highest_filled": -3.5, "lowest_empty": -2.27}}, "dipole_e_Å": 0.08, "positions_Å": "Al42 6.12 5.08 15.45; Al54 7.17 2.11 13.55; S56 7.14 4.36 13.57; Al58 9.23 5.07 13.55; Al74 6.14 5.08 11.75"}, {"state": "S in the fifth atomic layer", "formula": "Al₆₄N₆₃H₁₆S", "forms_relaxed_by_dft": 2, "bonded_neighbours_Å": {"S71": "Al89 2.19, Al74 2.21, Al57 2.23, Al69 2.25"}, "bader_charges_e": {"S71": -1.69}, "moments_muB": {"cell": 1.0, "Al13": 0.63}, "gap_eV": {"r²SCAN+rVV10": 0.74, "HSE06-D3(BJ)": 1.09}, "band_edges_from_the_vacuum_eV": {"r²SCAN+rVV10": {"highest_filled": -3.26, "lowest_empty": -2.53}, "HSE06-D3(BJ)": {"highest_filled": -3.38, "lowest_empty": -2.29}}, "dipole_e_Å": -0.09, "positions_Å": "Al57 3.44 5.09 13.85; Al69 4.49 2.09 11.99; S71 4.47 4.34 12.01; Al74 6.55 5.08 11.99; Al89 3.45 5.09 10.22"}]}, "notes_on_the_results": {"doubts": ["In the deep reference an unpaired carrier is trapped on Al13, 7.1 Å from the dopant. So that is no neutral dopant in the bulk, and each value depends on the reference's depth, through the two charges' attraction."]}, "run_times": ["r²SCAN+rVV10 relaxation in VASP, with the learned potential PET-MAD choosing the steps, 9 runs (144 atoms): 1,592 to 3,800 s each on 32 vCPUs (AMD EPYC).", "r²SCAN+rVV10 single point in VASP, after a rough start in RPBE, 9 runs (144 atoms): 469 to 1,147 s each on 32 vCPUs (AMD EPYC, Intel Xeon).", "rev-vdW-DF2 single point in VASP, after a rough start in RPBE, 5 runs (144 atoms): 311 to 650 s each on 32 vCPUs (AMD EPYC, Intel Xeon).", "RPBE single point in VASP, after a rough start in RPBE, 5 runs (144 atoms): 253 to 485 s each on 32 vCPUs (AMD EPYC, Intel Xeon).", "HSE06-D3(BJ) single point in VASP, after a rough start in RPBE, 5 runs (144 atoms): 3,246 to 8,391 s each on 32 vCPUs (AMD EPYC, Intel Xeon)."]}